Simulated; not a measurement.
{"formula": "La2IrAu", "space_group": "P2_1/m", "property": "Mössbauer parameters", "of": {"nucleus": "193Ir"}, "method": {"name": "r²SCAN", "program": "dft", "known_error": "These runs use's own PAW data, which differ from the ground state's."}, "notes": ["Spin–orbit coupling is left out, which can move the gradients at and beside Ir and Au. In our tests it moved some heavy elements' by next to nothing, and Bi's in Bi₂Se₃ by over half."], "values": {"sites": {"Ir": {"isomer_shift_mm_per_s": 2.63, "quadrupole_splitting_mm_per_s": -4.21, "Vzz_1e21_V_per_m2": -27.3, "asymmetry": 0.03, "Vzz_axis": "towards a neighbouring La"}}}, "structure": {"cell": {"a": 6.307, "b": 4.293, "c": 8.227, "beta": 110.56}, "sites": [["La", "2e", 0.2202, 0.25, 0.4485], ["La", "2e", 0.2281, 0.25, 0.9144], ["Ir", "2e", 0.7, 0.25, 0.2929], ["Au", "2e", 0.6732, 0.25, 0.7917]], "relaxed_in": "r²SCAN", "starting_structure": "a calculated one from the Open Quantum Materials Database"}, "ground_state": {"method": "r²SCAN", "program": "dft", "energy_above_hull_meV_per_atom": 21, "magnetic_order": "none"}, "notes_on_the_results": {"notes": ["The parameters are for atoms at rest. Velocities are for the γ ray of 73 keV. The splitting has the sign of eQVzz, for the ground level's tabulated quadrupole moment Q of +751 mb (Stone, IAEA, INDC(NDS)-0833, 2021).", "By Löwdin's projections in the DFT code, Ir's d orbitals hold 8.15 electrons, and dxy + dx²−y² − (dxz + dyz)/2 − dz² is −0.02, with z along the axis of Vzz. These counts move charge from anions to cations, so they compare only between sites with like neighbours, and to about 0.03 electron. A positive imbalance makes Vzz more positive, but uneven p orbitals, which aren't counted, often outweigh it.", "The isomer shift is against Ir metal, from the density at the nucleus by a straight line that is fitted to the measured shifts of 7 sites. So few sites make the known error itself unsure, and five of them are complex ions, which we calculated in salts of our own choice.", "The remaining notes are on the crystal's structure and ground state.", "The crystal lies 21 meV per atom above another structure of this formula, one from our own calculations in space group C2/m."]}, "run_times": {"this_property": ["r²SCAN single point with electric field gradients (8 atoms, 1,820 k-points): 92 s on 16 vCPUs (Intel Xeon).", "r²SCAN single point with electric field gradients on a coarser k-mesh as a check (8 atoms, 880 k-points): 3.3 min on 4 vCPUs (Intel Xeon).", "r²SCAN single point (8 atoms, 420 k-points): 15 s on 16 vCPUs (AMD EPYC).", "Together these used 42 vCPU-minutes."]}}